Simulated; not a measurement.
{"formula": "Y4O4Se3", "space_group": "Amm2", "property": "spontaneous polarisation and its reversal", "method": {"name": "r²SCAN, by the Berry phase along a path from a relaxed non-polar structure, at 0 K", "program": "The DFT code, with our own scripts for that structure, the path, the branch and the barrier", "known_error": "In our tests on 22 ferroelectric phases, the polarisation at 0 K was typically 28% from the one measured at finite temperature and usually too high, by half or more in all five with barriers under 5 meV per atom. At worst it was 6.6 times the measured one in SrBi₂Ta₂O₉ and 3.5 times in Sn₂P₂S₆, or 1.9 and 2.3 times other published values, which we took up only after seeing those misses. No measurement tests the barrier or the field."}, "notes": ["The polarisation is the change from the reference, a non-polar structure halfway to the reversed crystal, on the one branch that the Berry phase follows over 6 points of a path from there to the crystal, which are interpolated and not relaxed. It is the charge that this route carries, and one that moves other atoms, or turns whole molecules, can give another size or the opposite sign.", "The reference was relaxed with its symmetry held, and is given with its own axes, origin and order of sites.", "The reference is the top of the path. Another route could be easier.", "The ideal field comes from the path's steepest slope of the energy against the polarisation, with the whole crystal turning over at once. Real crystals switch at far lower fields, by moving the walls between domains, if they don't break down first.", "Of four far references that were found, DFT was given only the two that a learned potential, PET-OMat, chose after relaxing each itself. No value here is the potential's.", "The remaining notes are on the crystal's structure and ground state.", "The gap in r²SCAN is typically 20 to 30% too narrow, by our tests."], "caution": "Some of these results are doubtful; see the notes after them.", "structure": {"cell": {"a": 8.306, "b": 3.843, "c": 12.414}, "sites": [["Y", "2a", 0, 0, 0], ["Y", "2b", 0.5, 0, 0.016], ["Y", "4c", 0.2378, 0, 0.676], ["O", "2a", 0, 0, 0.5861], ["O", "2b", 0.5, 0, 0.6126], ["O", "4c", 0.2451, 0, 0.0816], ["Se", "2a", 0, 0, 0.3105], ["Se", "4c", 0.3521, 0, 0.3504]], "relaxed_in": "r²SCAN", "starting_structure": "a calculated one from the Alexandria database"}, "values": {"spontaneous_polarisation_μC_per_cm2": 4.3, "switching_barrier_upper_bound_meV_per_atom": 4.3, "polar_well_depth_upper_bound_meV_per_atom": 4.3, "ideal_switching_field_upper_bound_MV_per_cm": 16.6, "its_components_along_the_axes_μC_per_cm2": {"c": 4.3}, "quanta_between_branches_μC_per_cm2": {"c": 100}, "shifts_along_the_polarisation_Å": {"Y1": 0.01, "Y2": 0.03, "Y3": 0.02, "O1": -0.02, "O2": 0.04, "O3": -0.01, "Se1": -0.09, "Se2": -0.02}, "reference_band_gap_eV": 1.0, "reference_energy_above_the_crystal_meV_per_atom": 4.3, "reference_structure": {"space_group": "C2/m", "cell": {"a": 12.473, "b": 3.846, "c": 8.24, "beta": 94.21}, "sites": [["Y", "4i", 0.3272, 0, 0.8744], ["Y", "4i", 0.3413, 0, 0.3956], ["O", "4i", 0.2475, 0, 0.6211], ["O", "4i", 0.2687, 0, 0.1303], ["Se", "2a", 0, 0, 0], ["Se", "4i", 0.0226, 0, 0.3228]]}}, "ground_state": {"method": "r²SCAN", "program": "dft", "energy_above_hull_meV_per_atom": 1, "magnetic_order": "none"}, "notes_on_the_results": {"notes": ["The shifts of the crystal's sites run from the reference to the crystal, and are measured from the mean of the O atoms. The largest shift in any direction is 0.44 Å, of Se.", "The path has a gap at every point that was calculated.", "The search went on to far references, which take a large shear, or a shift of over 1.2 Å for some atom or 0.56 Å as a root mean square. Their paths' values are printed only for comparison, since a real crystal may well not switch by so long a route.", "A far one, in space group P2/m, lies 311 meV per atom above the crystal. Its unrelaxed path's barrier is 848 meV per atom, and it carries 4.3 μC/cm².", "A far one, in space group P2/m, lies 553 meV per atom above the crystal. It gives no polarisation, since it has no gap, or one under 0.15 eV, in r²SCAN (whose gaps are usually too narrow)."]}, "run_times": {"this_property": ["r²SCAN relaxation, 2 runs (11 atoms, 48 k-points): 24 s (8 steps) and 41 s (10 steps) on 4 vCPUs (AMD EPYC).", "r²SCAN relaxation, 5 runs (11 atoms): from 14 s (48 k-points, 5 steps) to 21 s (48 k-points, 18 steps) on 16 vCPUs (AMD EPYC), summing to 81 s.", "r²SCAN single point (11 atoms, 200 k-points): 23 s on 4 vCPUs (Intel Xeon).", "r²SCAN single point (11 atoms, 384 k-points): 12 s on 16 vCPUs (AMD EPYC).", "r²SCAN single point with band energies, 2 runs (11 atoms, 48 k-points): 8 s (bands at 106 k-points) and 10 s (bands at 152 k-points) on 16 vCPUs (AMD EPYC).", "r²SCAN single point with band energies, 2 runs (11 atoms, 48 k-points): 12 s (bands at 33 k-points) and 18 s (bands at 44 k-points) on 4 vCPUs (AMD EPYC).", "r²SCAN single point with Berry-phase polarisation, 15 runs (11 atoms, 324 k-points): 27 s to 2.5 min each on 16 vCPUs, summing to 14 min.", "r²SCAN single point with Berry-phase polarisation (11 atoms, 324 k-points): 77 s on 4 vCPUs (AMD EPYC).", "The learned potential PET-OMat, screening of polarisation-switching paths (11 atoms, 4 paths): 22 s on 4 vCPUs (Intel Xeon).", "Together these used 4.5 vCPU-hours."]}}